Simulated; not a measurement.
{"formula": "Pt5InSi", "space_group": "P4/mmm", "property": "electron–phonon coupling and superconductivity", "method": {"name": "Harmonic phonons and their coupling to the electrons by linear response in r²SCAN, without spin–orbit coupling, and then the isotropic Eliashberg equations, with an assumed μ* of 0.13, the conventional value (arXiv:cond-mat/9604124), which we take at the phonons' root mean square energy", "program": "dft", "known_error": "In our tests on 39 superconductors it gave 0.3 to 5.5 times the measured transition temperature, and typically 1.3 times, on 20 its λ was typically 1.5 times the value inferred from experiment, and a few metals that hardly superconduct, or don't, got transitions of up to 12 K."}, "notes": ["The mesh of phonons stands for a supercell 12 Å wide. The electrons' smearing of 0.4 eV, with which the phonons were calculated, can hide a weak charge-density wave. For the sums over the Fermi surface, the phonons and their coupling were interpolated onto a much denser mesh.", "Spin–orbit coupling is left out, which may matter with Pt.", "A transition temperature of zero means that none was found down to 0.1 K."], "caution": "Some of these results are doubtful; see the notes after them.", "structure": {"cell": {"a": 3.96, "c": 7.093}, "sites": [["Pt", "1a", 0, 0, 0], ["Pt", "4i", 0, 0.5, 0.2969], ["In", "1c", 0.5, 0.5, 0], ["Si", "1b", 0, 0, 0.5]], "relaxed_in": "r²SCAN", "starting_structure": "a calculated one from the Materials Project"}, "values": {"electron_phonon_coupling_lambda": 0.3, "lambda_by_the_element_that_moves": {"Pt": 0.25, "In": 0.03, "Si": 0.02}, "three_lowest_branches_share_of_lambda_percent": 33, "most_strongly_coupled_share_of_the_zone_that_gives_half_of_lambda_percent": 38, "superconducting_temperature_K": 0.0, "superconducting_temperature_at_other_mu_star_K": {"0.10": 0, "0.16": 0}, "superconducting_temperature_anisotropic_K": 0.0, "sommerfeld_coefficient_with_phonon_enhancement_mJ_per_K2_per_mol_of_formula_units": 9.5, "states_of_both_spins_at_fermi_level_per_eV_per_atom": 0.44, "plasma_energy_eV": 4.6, "root_mean_square_fermi_speed_1e6_m_per_s": 0.54, "coupling_weighted_logarithmic_mean_phonon_energy_meV": 11, "coupling_weighted_root_mean_square_phonon_energy_meV": 15, "lambda_times_mean_square_phonon_energy_meV2": 66, "phonon_energy_below_which_half_of_lambda_lies_meV": 10, "highest_phonon_energy_meV": 46}, "ground_state": {"method": "r²SCAN", "program": "dft", "energy_above_hull_meV_per_atom": 0, "magnetic_order": "none"}, "notes_on_the_results": {"notes": ["The density of states is averaged over much less than 0.1 eV, and a mean over that range differs from it.", "With an eighth of the points on the mesh for the Fermi surface, λ comes out 8% lower. That is usually mostly the coarser mesh's own error, and no error bar. The full mesh's density of states is within 3% of the converged one. The phonons' own mesh wasn't refined. At q = (0.5, 0, 0), q = (0.5, 0, 0.5), q = (0.5, 0.5, 0) and q = (0.5, 0.5, 0.5) in the reciprocal axes of the cell that is given, where a distortion would double the primitive cell, the phonons are merely interpolated, so an instability there could be missed."]}, "run_times": {"this_property": ["r²SCAN single point, 2 runs (7 atoms): 6 s (96 k-points) and 11 s (810 k-points) on 4 vCPUs (AMD EPYC).", "r²SCAN relaxation (7 atoms, 384 k-points, 3 steps): 13 s on 4 vCPUs (AMD EPYC).", "r²SCAN DFPT electron–phonon coupling with its ground state, Boltzmann resistivity and Eliashberg equations (7 atoms, 486 k-points, 18-point q-mesh, 9,216-point fine k- and q-mesh): 46 min on 60 vCPUs (Intel Xeon).", "Together these used 46 vCPU-hours."]}}